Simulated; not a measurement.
{"formula": "In2SnBi3", "space_group": "P2_1/m", "property": "Bader charges", "method": {"name": "r²SCAN+rVV10, with Bader's analysis of the density", "program": "our DFT code", "known_error": "In our tests on over 100 crystals, our DFT code's and VASP's mean charges of an element differed by 0.01 e in the median, and by about 0.3 e at most, in perchlorates, where our DFT code's match a calculation with all the electrons."}, "notes": ["Sites are numbered by element in the order of the structure's list, and are given only where an element's atoms differ by 0.05 e or more.", "A Bader charge is not an oxidation state: in a salt it's usually smaller, and in an alloy it also counts how the atoms share the space.", "Our own script averages the atoms' charges, and gives any maximum of the density on a bond between two like atoms of a non-metal or metalloid to those atoms.", "Electrons between the atoms, as in an electride, count as an atom's unless the density has a maximum there.", "The values leave out spin–orbit coupling."], "values": {"mean_charges_e": {"In": 0.2, "Sn": -0.08, "Bi": -0.11}, "charges_of_unlike_sites_e": {"Bi1": 0.01, "Bi2": -0.2, "Bi3": -0.14}, "mean_basin_volumes_Å3": {"In": 25.4, "Sn": 28.7, "Bi": 32.5}}, "structure": {"cell": {"a": 7.095, "b": 5.567, "c": 9.229, "beta": 104.07}, "sites": [["In", "2e", 0.082, 0.25, 0.3227], ["In", "2e", 0.7689, 0.25, 1.0117], ["Sn", "2e", 0.0749, 0.25, 0.8353], ["Bi", "2e", 0.413, 0.25, 0.6734], ["Bi", "2e", 0.4106, 0.25, 0.1535], ["Bi", "2e", 0.7672, 0.25, 0.5063]], "relaxed_in": "r²SCAN+rVV10", "starting_structure": "a calculated one from the Alexandria database"}, "ground_state": {"method": "r²SCAN+rVV10", "program": "our DFT code", "energy_above_hull_meV_per_atom": 67, "magnetic_order": "none"}, "run_times": {"this_property": ["Our DFT code, r²SCAN+rVV10 single point with Bader charges (12 atoms, 252 k-points): 19 s on 16 vCPUs (AMD EPYC)."]}}